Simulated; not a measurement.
{"formula": "PbAs2O6", "space_group": "P-31m", "property": "point defect", "of": {"defect": "W on As's site"}, "method": {"name": "r²SCAN supercell at one k-point, searched from several starting structures in PBEsol, relaxed in VASP, given its energies by single points in our DFT code, corrected for its size, and set against HSE06's band edges", "program": "VASP 6.6.1 for the supercells' structures, with our DFT code for their energies, our DFT code for the band edges and the permittivity, and pydefect 0.10.1 for the correction", "known_error": "Twenty donors' levels were 0.15 eV from measured ones on average, but the seven deeper than 0.1 eV were 0.4 off and the worst 1.4; formation energies were 0.5 eV off for Schottky and Frenkel pairs, nearly all in halides, and a like calculation of neutral oxygen vacancies was 0.8 eV off. All those tests but the oxygen vacancies' had VASP's energies for the supercells, and not our DFT code's. The cells weren't relaxed again in our DFT code, which would usually change the energies only slightly. A capture's relaxation and emission peak are more sensitive to that."}, "notes": ["Charges from +1 to −1 were calculated, in a supercell of 72 atoms whose images lie 9.8 Å apart. There, at one mean-value k-point, away from Γ, VASP relaxed nine defect structures with PBEsol, and then, with r²SCAN, the best at each charge that the defect held. A relaxation stops, often at its first step in the second functional, once it is predicted to gain under 4 meV more in the first or 8 meV in the second, and that gain is counted. One that runs out of steps may have up to 50 meV left. The size correction (after Kumagai and Oba) uses a static permittivity of 15 to 26 by axis.", "Where W has a partly filled d or f shell, its levels are less sure, since r²SCAN misplaces such a shell.", "Spin–orbit coupling is left out, though it is strong in the 5d shell of W, so any level or spin that involves that shell is less sure.", "The remaining notes are on the crystal's structure and ground state.", "The gap in r²SCAN is typically 20 to 30% too narrow, by our tests.", "With spin–orbit coupling a gap in r²SCAN is usually too narrow, so it needn't be nearer the real one than the gap without."], "caution": "Some of these results are doubtful; see the notes after them.", "values": {"host_band_gap_eV": 3.86, "stable_charges": [1, 0, -1], "transition_levels": [{"charges": "+1/0", "above_valence_band_eV": 2.34, "below_conduction_band_eV": 1.52}, {"charges": "0/-1", "above_valence_band_eV": 3.38, "below_conduction_band_eV": 0.48}], "formation_energy_with_fermi_level_at_valence_band_top_eV": {"+1": -0.78, "0": 1.56, "-1": 4.94}, "formation_energy_with_fermi_level_in_mid_gap_eV": 1.15, "growth_for_these_energies": {"favours_the_defect": "most", "chemical_potentials_from_elements_at_0_K_eV": {"W": -4.82, "As": -0.95}, "in_equilibrium_with": ["solid As₂O₃ from the Materials Project", "solid WO₃ from the Materials Project", "solid PbWO₄ from the Materials Project"]}, "unpaired_electrons": {"+1": 0, "0": 1, "-1": 0}, "capture_of_a_carrier": {"charge_before": 0, "captures": "hole", "zero_phonon_line_eV": 2.34, "relaxation_energy_eV": null, "mean_phonon_energy_meV": null, "huang_rhys_factor": null, "classical_barrier_to_nonradiative_capture_eV": null, "emission_peak_if_radiative_eV": null, "emission_width_at_300_K_eV": null}}, "structure": {"cell": {"a": 4.889, "c": 5.528}, "sites": [["Pb", "1a", 0, 0, 0], ["As", "2d", "1/3", "2/3", 0.5], ["O", "6k", 0.3841, 0, 0.3127]], "relaxed_in": "r²SCAN", "starting_structure": "a calculated one from the Materials Project"}, "ground_state": {"method": "r²SCAN", "program": "our DFT code", "energy_above_hull_meV_per_atom": 0, "magnetic_order": "none"}, "notes_on_the_results": {"notes": ["Aligned by the mean electrostatic potential, HSE06's valence-band top lies 0.49 eV below r²SCAN's, and its conduction-band bottom 0.39 eV above r²SCAN's, whose gap is 2.99 eV with the supercell's settings. These values leave out spin–orbit coupling, which narrows the ground state's gap by 0.17 eV. Unless it is said below, a deep level stays put while those edges move, so its depth changes by that edge's shift.", "The formation energies and levels are from single points in our DFT code with r²SCAN, at the same k-point, on the structures that VASP relaxed: the perfect cell's and the defect's at charges of +1, 0 and −1. The elements' energies are our DFT code's too, as the chemical potentials are. The structures, the spins, the orbitals that decide which states count and the relaxation that follows a capture are VASP's. So are r²SCAN's own gap and band edges above, and the energy by which the perfect crystal traps a carrier, which therefore compares only roughly with the energies here.", "At a charge of +1, it has 6 O at 1.92 Å, where As had 6 O at 1.84 Å. At a charge of 0, with one unpaired electron and 83% of the atoms' spin on one W, it has 6 O at 1.96 Å, where As had 6 O at 1.84 Å. At a charge of −1, it has 6 O at 1.83 to 2.00 Å, where As had 6 O at 1.84 Å.", "At a charge of 0 the defect can capture a hole from the valence-band top, which frees 2.34 eV. The energy that the atoms then give to phonons is too sensitive to the small forces that were left on the initial structure, so it isn't given, and nor is what follows from it. Any error in HSE06's gap passes into these energies. Transitions within W's own d or f shells weren't calculated.", "O₂ is taken as no richer than at 1000 K and 1 bar, and all else is at 0 K. With the Fermi level less than 0.78 eV above the valence-band top its energy is below zero, so it would form until it had pushed the Fermi level back.", "By this method, the last electron at a charge of −1 is bound hardly more deeply, if at all, than one that traps itself in the perfect crystal, which gains 0.31 eV with its self-interaction avoided. So it may belong or pass to the host, and that charge may not be stable. Each charge's spin was chosen at a k-point that splits degenerate levels, and in PBEsol unless another came close there, so a higher one may be the true one. Only the nearest neighbours are listed, so longer bonds may be left out. In such a compound of Pb, HSE06's gap may be too wide as well as too narrow, and the levels' depths err with it. The edges' error also passes into the formation energies of charged states, and of those with a shallow or localised carrier."]}, "run_times": {"this_property": ["Our DFT code, r²SCAN single point (9 atoms, 81 k-points): 6 s on 4 vCPUs (Intel Xeon).", "Our DFT code, HSE06 single point with band energies (9 atoms, 4×4×4 k-mesh, bands at 1 k-point): 9 s on 16 vCPUs (Intel Xeon).", "Our DFT code, r²SCAN single point with band energies (9 atoms, 6×6×6 k-mesh, bands at 4 k-points): 6 s on 4 vCPUs (Intel Xeon).", "Our DFT code, r²SCAN DFPT Γ-point phonons, permittivity and Born charges with their ground state (9 atoms, 81 k-points, further k-points of its own for the field's response): 8 s on 16 vCPUs (AMD EPYC).", "pydefect, finite-size charge corrections, 10 runs: 2 to 5 s each on 4 vCPUs (Intel Xeon), summing to 32 s.", "Our DFT code, r²SCAN single point, 4 runs (72 atoms, 1 k-point): from 14 s to 38 s (both of those: charged cell) on 4 vCPUs (Intel Xeon), summing to 92 s.", "Its runs, timed or not, include those on the perfect crystal, and any on an element, but not those behind its hull of competing phases."]}}